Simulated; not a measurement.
{"formula": "InAs", "space_group": "F-43m", "property": "the elastic constants, and the bulk, shear and Young's moduli, in HSE06+D3", "method": {"name": "small strains in HSE06, starting from the crystal as relaxed in HSE06+D3", "program": "dft", "run_in": "HSE06+D3", "as_run": ["The DFT code strained the relaxed crystal in HSE06+D3. Its stresses are corrected for a coarse k-mesh by runs of r²SCAN+rVV10."], "in_general": "The crystal is relaxed in HSE06, with D3 dispersion if its ground state is in HSE06+D3 or has layers, chains or molecules, and strained slightly along each independent direction, in its magnetic order. Each cell's atoms are relaxed on a coarse k-mesh, and r²SCAN's change of stress on a fine one corrects for that, except in magnetic, correlated or nearly gapless insulators. The moduli are Hill's means at 0 K. The DFT code relaxes the crystal and each strained cell's atoms, and gives the stresses. Our own scripts combine them and fit the constants."}, "notes": ["The DFT code strained the relaxed crystal in HSE06+D3. Its stresses are corrected for a coarse k-mesh by runs of r²SCAN+rVV10."], "structure": {"cell": {"a": 6.026}, "sites": [["In", "4a", 0, 0, 0], ["As", "4c", 0.25, 0.25, 0.25]], "relaxed_in": "HSE06+D3", "starting_structure": "a measured one from the Crystallography Open Database"}, "values": {"bulk_modulus_in_HSE06+D3_in_GPa": 65, "shear_modulus_in_HSE06+D3_in_GPa": 31, "Young's_modulus_in_HSE06+D3_in_GPa": 80}, "notes_on_the_results": {"notes": ["Elastic constants in GPa (atoms relaxed under strains of about 1%): C₁₁ = 91.1, C₁₂ = 52.1, C₄₄ = 42.3.", "A polycrystal, by Hill's mean: bulk modulus 65.1 GPa, shear modulus 31.0 GPa, Young's modulus 80.3 GPa, Poisson's ratio 0.29.", "Held at the hybrid's lattice and not its own, and with its atoms relaxed, r²SCAN+rVV10 gives a bulk modulus of 68.3 GPa and a shear modulus of 28.6 GPa."]}, "run_times": {"this_calculation": ["r²SCAN+rVV10 relaxation in a fixed cell for the elastic constants (2 atoms, 19×19×19 k-mesh, 1 step): 25 s on 4 vCPUs (Intel Xeon).", "r²SCAN+rVV10 relaxation in a fixed cell for the elastic constants, 2 runs (2 atoms, 19×19×19 k-mesh, 3 steps): 30 to 38 s each on 16 vCPUs (Intel Xeon).", "HSE06+D3 relaxation in a fixed cell for the elastic constants, 2 runs (2 atoms, 5×5×5 k-mesh, 3 steps): 18 to 48 s each on 16 vCPUs (Intel Xeon).", "r²SCAN+rVV10 single point for the elastic constants, 4 runs (2 atoms): from 3 s (5×5×5 k-mesh) to 40 s (19×19×19 k-mesh) on 4 vCPUs (Intel Xeon), summing to 91 s.", "Together these used 43 vCPU-minutes."]}}